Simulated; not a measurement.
{"material": "amorphous SiO₂/largely crystalline HfO₂ with an oxide layer of 75% In and 25% V", "family": "dipole layers between amorphous silica and largely crystalline hafnia", "design": {"dopant": "In", "codopant": "V", "share": 25}, "added_cations_1e14_per_cm2": {"In": 5.44, "V": 1.81}, "method": "Learned potentials made this structure. NEP89 quenched the two films, and PET-MAD relaxed them, and then, with every mass set to 25 u, melted the middle of the stack at 5000 K, held it at 3200 K for 4.5 ps, cooled it to 1400 K in 9 ps and then to 100 K, and relaxed it. r²SCAN at 500 eV (PAW, Γ point, dipole correction) then relaxed it for up to 12 steps, towards 0.12 eV/Å. Atoms tagged 0 stayed where the potentials put them, and those tagged 2 moved as one body. The undoped stacks' and crystalline oxides' values were calculated beforehand in the DFT code, with the same PAW files. A threshold shift is the vacuum step of a blank, which is the same stack with a layer of HfO₂, less this stack's.", "check_against_measurements": "This method missed its check: for six elements, differences between mean shifts were 0.32 V off, where 0.25 was allowed and predicting no change gives 0.44. That supports a large change's direction, and not its size. The other quantities are unchecked. No measured shift was compared for In. No measured shift was compared for V.", "limits": "There is no silicon channel, gate metal or fixed charge, and the layer was put at the interface by hand. The potentials have no explicit long-range electrostatics. PET-MAD's energies favour large dipoles more than r²SCAN's do, so it probably exaggerates differences between layers. The slab's free faces can set its gap. The melt's height is fixed by an assumed volume for each oxide, which the added thickness mostly repeats.", "note": "This is one small glass. Its step scatters from glass to glass by 0.6 to 1.2 V, depending on the layer, so only the mean of many is a prediction. A state's shares are as the DFT code divides it among the atoms, and another division would give other shares.", "zero_of_the_shifts": "The blank only adds HfO₂ to HfO₂, which should shift nothing, yet its vacuum step lies 0.26 ± 0.05 V from that of the stack with no layer, for an unknown cause. So the zero of these shifts is unsure by about that much, and those from the blank were mostly more negative than the measured ones. This layer's mean shift is negative from the blank and positive from the stack with no layer, so the calculation doesn't show which way it moves a threshold.", "threshold_shift_of_all_cells_V": {"mean": -0.093, "standard_error": 0.066, "cells": 123, "mean_from_the_stack_with_no_layer": 0.174}, "r2SCAN": {"vacuum_step_hafnia_less_silica_eV": -1.082, "slab_gap_eV": 2.494, "highest_filled_state_shares": {"O": 0.96, "Si": 0.0, "Hf": 0.04, "V": 0.0, "In": 0.0}, "lowest_empty_state_shares": {"O": 0.28, "Si": 0.0, "Hf": 0.02, "V": 0.68, "In": 0.01}, "threshold_shift_V": -0.506, "largest_force_left_eV_per_angstrom": 0.091, "dopants": {"In": {"effective_coordination_number": 4.71, "oxygen_bond_angstrom": 2.119, "share_of_its_oxygens_on_Si": 0.22, "share_of_its_oxygens_on_Hf": 0.74}, "V": {"effective_coordination_number": 4.08, "oxygen_bond_angstrom": 1.729, "share_of_its_oxygens_on_Si": 0.33, "share_of_its_oxygens_on_Hf": 0.67}}, "Si_O_Si_bridges": 44, "oxygens_on_one_Si": 8, "O_O_bonds": 0}, "structure_from_the_learned_potentials": {"cell_angstrom": [10.5, 10.5, 29.0], "elements": "O Si O O Si O O O O O O O Si Si O O Si Si O O Si O O O O O O Si Si O Si Si O Si Si Si O Si O O O Si Si O O O O O Si Si O O Si Si O O O O O O Si O O O O Si O O O O Si O O O O Hf O O Hf O O O O O O O Hf O O O O O O Hf O O O O Hf O O O Hf Hf O O Hf Hf O O O O O O O O Hf O Hf O Hf Hf O Hf O Hf O Hf O Hf Hf O Hf O O Hf O Hf Hf O O Hf O Hf V O In O O O O O O In O In In O O O V In In O O O", "tags": "1110101000100111000001001001111110110001010111110001001000010100101100101222221122111122212121221122121111222111111212221222212121112121222112111111111111111111111111", "positions_angstrom": [[2.191, 5.546, 9.609], [0.861, 1.52, 12.915], [10.148, 1.56, 10.18], [10.174, 3.996, 5.156], [6.136, 1.99, 11.58], [6.128, 1.006, 5.634], [5.66, 1.836, 10.035], [4.032, 7.667, 8.257], [0.287, 7.834, 7.472], [8.171, 8.088, 7.822], [5.717, 0.541, 12.203], [9.475, 1.37, 5.547], [5.433, 10.312, 6.528], [2.922, 4.144, 9.393], [10.012, 8.973, 9.846], [8.785, 10.355, 11.629], [9.619, 8.668, 8.222], [2.504, 10.096, 6.79], [2.319, 4.42, 5.534], [2.261, 8.677, 5.988], [0.765, 8.012, 5.928], [7.025, 7.027, 9.91], [1.303, 0.606, 6.417], [10.314, 9.224, 5.317], [10.238, 8.438, 12.582], [5.412, 8.695, 6.211], [7.575, 3.194, 5.458], [1.559, 6.555, 10.667], [5.007, 9.582, 11.886], [3.778, 3.962, 10.767], [6.476, 6.905, 11.427], [8.69, 1.169, 10.726], [10.146, 4.048, 9.758], [4.936, 7.294, 6.953], [4.606, 4.566, 12.041], [0.576, 2.851, 10.332], [6.409, 2.52, 7.76], [6.594, 1.3, 8.822], [6.242, 6.45, 7.4], [1.911, 2.863, 9.423], [8.523, 5.543, 8.38], [10.191, 9.546, 11.431], [10.264, 0.127, 6.201], [8.0, 0.842, 9.326], [0.961, 2.855, 11.925], [4.132, 9.332, 13.232], [5.193, 5.935, 11.396], [4.945, 0.36, 16.15], [9.132, 2.937, 5.864], [0.816, 5.0, 5.788], [6.099, 10.469, 8.011], [2.236, 7.981, 10.29], [6.217, 2.586, 6.135], [9.75, 4.507, 8.254], [10.482, 6.456, 10.553], [9.269, 3.171, 7.469], [0.504, 5.069, 7.386], [4.152, 6.164, 6.077], [0.719, 6.55, 5.224], [4.283, 9.476, 10.422], [3.755, 4.588, 6.307], [4.069, 5.034, 13.515], [2.544, 9.824, 8.382], [3.454, 4.271, 7.871], [1.938, 6.098, 12.227], [7.463, 6.754, 8.393], [5.575, 3.28, 12.365], [7.76, 2.213, 11.55], [3.888, 0.28, 6.387], [4.923, 3.544, 5.809], [3.307, 8.723, 9.325], [9.679, 10.195, 7.664], [9.263, 0.511, 20.26], [2.721, 2.297, 21.824], [10.496, 2.288, 22.019], [4.125, 7.538, 22.314], [2.754, 0.54, 23.775], [8.005, 0.54, 23.775], [1.306, 4.175, 17.185], [10.275, 3.195, 15.892], [10.489, 5.785, 22.023], [7.999, 4.039, 23.79], [3.773, 9.143, 17.949], [1.675, 0.569, 19.395], [4.64, 7.458, 16.014], [9.563, 9.495, 18.132], [9.372, 4.035, 22.314], [2.749, 4.037, 23.784], [0.315, 0.534, 23.834], [7.524, 6.223, 12.432], [2.713, 5.783, 21.827], [8.641, 4.11, 20.269], [7.963, 5.783, 21.829], [3.995, 5.365, 15.505], [7.972, 2.299, 21.828], [10.496, 9.283, 22.015], [9.839, 2.191, 18.262], [6.54, 8.902, 18.38], [1.463, 2.288, 23.406], [8.002, 7.536, 23.78], [6.331, 6.308, 19.006], [5.561, 7.543, 23.844], [8.376, 2.256, 19.549], [6.656, 4.88, 20.154], [5.86, 5.162, 16.481], [10.476, 5.274, 18.028], [4.125, 4.039, 22.314], [6.714, 2.291, 23.411], [5.242, 9.288, 22.022], [9.842, 1.772, 13.654], [6.86, 3.477, 18.63], [4.586, 4.158, 20.199], [9.168, 7.685, 20.08], [2.112, 3.971, 19.146], [0.826, 0.155, 11.996], [0.311, 7.536, 23.839], [5.98, 3.158, 16.824], [5.565, 0.539, 23.836], [9.377, 7.534, 22.311], [5.558, 4.039, 23.843], [8.139, 9.446, 19.633], [4.131, 0.541, 22.31], [2.75, 7.536, 23.781], [6.709, 5.788, 23.414], [5.246, 2.292, 22.021], [0.435, 0.606, 17.813], [5.239, 5.791, 22.028], [5.22, 0.041, 18.289], [2.72, 9.286, 21.826], [10.102, 7.146, 18.327], [2.343, 8.155, 16.747], [7.11, 8.58, 15.548], [1.462, 9.284, 23.406], [7.017, 0.746, 19.07], [7.972, 9.286, 21.827], [3.02, 2.181, 19.39], [0.308, 4.035, 23.84], [9.382, 0.535, 22.309], [6.712, 9.288, 23.408], [4.179, 0.452, 20.084], [4.6, 2.048, 18.101], [1.458, 5.783, 23.41], [1.941, 2.168, 17.368], [6.438, 7.172, 17.209], [9.245, 2.071, 15.275], [6.158, 8.423, 11.917], [3.16, 5.735, 19.549], [1.812, 10.112, 16.492], [1.948, 4.595, 15.134], [2.411, 7.09, 14.85], [2.017, 1.535, 14.007], [4.231, 3.3, 15.806], [9.591, 0.512, 15.994], [3.086, 1.374, 15.714], [3.919, 7.486, 20.234], [2.715, 9.189, 19.771], [5.281, 9.194, 14.872], [7.564, 2.502, 15.685], [0.32, 7.855, 16.439], [10.432, 5.975, 14.024], [1.576, 5.883, 13.944], [9.436, 6.623, 12.247], [9.069, 8.894, 16.023], [2.843, 5.72, 17.278], [1.563, 7.761, 18.677], [8.403, 7.102, 17.204]]}, "structure_after_r2SCAN": {"cell_angstrom": [10.5, 10.5, 29.0], "elements": "O Si O O Si O O O O O O O Si Si O O Si Si O O Si O O O O O O Si Si O Si Si O Si Si Si O Si O O O Si Si O O O O O Si Si O O Si Si O O O O O O Si O O O O Si O O O O Si O O O O Hf O O Hf O O O O O O O Hf O O O O O O Hf O O O O Hf O O O Hf Hf O O Hf Hf O O O O O O O O Hf O Hf O Hf Hf O Hf O Hf O Hf O Hf Hf O Hf O O Hf O Hf Hf O O Hf O Hf V O In O O O O O O In O In In O O O V In In O O O", "tags": "1110101000100111000001001001111110110001010111110001001000010100101100101222221122111122212121221122121111222111111212221222212121112121222112111111111111111111111111", "positions_angstrom": [[2.056, 5.386, 9.522], [1.059, 1.215, 12.584], [10.134, 1.44, 10.196], [10.174, 3.996, 5.156], [6.151, 1.842, 11.569], [6.128, 1.006, 5.634], [5.651, 1.755, 10.036], [4.032, 7.667, 8.257], [0.287, 7.834, 7.472], [8.171, 8.088, 7.822], [5.7, 0.397, 12.167], [9.475, 1.37, 5.547], [5.433, 10.312, 6.528], [2.82, 4.015, 9.282], [9.949, 8.843, 9.845], [8.737, 10.183, 11.605], [9.619, 8.668, 8.222], [2.504, 10.096, 6.79], [2.319, 4.42, 5.534], [2.261, 8.677, 5.988], [0.765, 8.012, 5.928], [6.969, 7.027, 9.904], [1.303, 0.606, 6.417], [10.314, 9.224, 5.317], [9.967, 8.243, 12.715], [5.412, 8.695, 6.211], [7.575, 3.194, 5.458], [1.53, 6.454, 10.566], [4.894, 9.49, 11.892], [3.786, 3.752, 10.537], [6.442, 6.764, 11.407], [8.69, 1.035, 10.748], [10.126, 3.972, 9.758], [4.936, 7.294, 6.953], [4.562, 4.336, 11.812], [0.576, 2.721, 10.194], [6.409, 2.52, 7.76], [6.594, 1.3, 8.822], [6.242, 6.45, 7.4], [1.817, 2.739, 9.163], [8.523, 5.543, 8.38], [10.096, 9.297, 11.439], [10.264, 0.127, 6.201], [7.992, 0.819, 9.33], [1.226, 2.616, 11.688], [4.07, 9.299, 13.284], [5.177, 5.763, 11.354], [5.429, -0.139, 15.669], [9.132, 2.937, 5.864], [0.816, 5.0, 5.788], [6.099, 10.469, 8.011], [2.181, 7.879, 10.176], [6.217, 2.586, 6.135], [9.75, 4.507, 8.254], [10.438, 6.455, 10.542], [9.269, 3.171, 7.469], [0.504, 5.069, 7.386], [4.152, 6.164, 6.077], [0.719, 6.55, 5.224], [4.223, 9.394, 10.426], [3.755, 4.588, 6.307], [3.76, 4.541, 13.189], [2.544, 9.824, 8.382], [3.454, 4.271, 7.871], [2.031, 5.956, 12.023], [7.463, 6.754, 8.393], [5.608, 3.175, 12.261], [7.765, 2.056, 11.596], [3.888, 0.28, 6.387], [4.923, 3.544, 5.809], [3.261, 8.683, 9.297], [9.679, 10.195, 7.664], [9.71, -0.162, 19.609], [3.162, 1.595, 21.196], [10.936, 1.586, 21.391], [4.566, 6.836, 21.686], [3.194, -0.162, 23.147], [8.446, -0.162, 23.147], [1.469, 3.397, 16.846], [10.373, 2.745, 15.507], [10.93, 5.083, 21.395], [8.44, 3.337, 23.162], [4.144, 8.6, 17.285], [2.038, -0.176, 18.842], [5.033, 6.787, 15.438], [9.848, 8.87, 17.462], [9.813, 3.333, 21.686], [3.19, 3.335, 23.156], [0.755, -0.168, 23.206], [7.518, 6.094, 12.376], [3.153, 5.081, 21.199], [9.1, 3.426, 19.668], [8.403, 5.081, 21.201], [4.236, 4.727, 15.214], [8.413, 1.597, 21.2], [10.937, 8.581, 21.387], [10.398, 1.661, 17.756], [6.897, 8.23, 17.792], [1.904, 1.586, 22.778], [8.443, 6.834, 23.152], [6.904, 5.67, 18.424], [6.001, 6.841, 23.216], [8.812, 1.607, 18.958], [7.104, 4.217, 19.547], [6.151, 4.507, 16.034], [10.844, 4.742, 17.623], [4.566, 3.337, 21.686], [7.155, 1.589, 22.783], [5.682, 8.586, 21.394], [10.021, 1.486, 13.184], [7.303, 2.8, 18.056], [5.028, 3.497, 19.586], [9.571, 7.053, 19.423], [2.366, 3.205, 18.781], [0.884, -0.223, 11.778], [0.751, 6.834, 23.211], [6.253, 2.497, 16.322], [6.006, -0.163, 23.208], [9.818, 6.832, 21.683], [5.999, 3.337, 23.215], [8.518, 8.791, 19.002], [4.572, -0.161, 21.682], [3.191, 6.834, 23.153], [7.15, 5.086, 22.786], [5.687, 1.59, 21.393], [0.771, -0.074, 17.296], [5.679, 5.089, 21.4], [5.645, -0.576, 17.722], [3.16, 8.585, 21.198], [10.41, 6.612, 17.611], [2.639, 7.718, 16.142], [7.484, 8.021, 14.994], [1.903, 8.582, 22.778], [7.442, 0.099, 18.469], [8.412, 8.584, 21.199], [3.341, 1.462, 18.832], [0.749, 3.333, 23.212], [9.823, -0.166, 21.681], [7.153, 8.586, 22.78], [4.577, -0.251, 19.5], [4.974, 1.436, 17.614], [1.899, 5.081, 22.782], [2.355, 1.473, 16.864], [6.88, 6.513, 16.599], [9.456, 1.573, 14.825], [5.99, 8.233, 12.026], [3.539, 4.967, 19.016], [2.113, 9.613, 15.869], [2.096, 3.958, 14.882], [2.679, 6.406, 14.55], [2.228, 1.184, 13.626], [4.561, 2.668, 15.23], [9.922, 0.013, 15.44], [3.486, 0.736, 15.137], [4.313, 6.777, 19.592], [3.145, 8.484, 19.149], [5.64, 8.608, 14.457], [7.767, 1.861, 15.128], [0.649, 7.377, 15.747], [10.647, 5.317, 13.705], [1.838, 5.219, 13.648], [9.488, 6.236, 12.276], [9.498, 8.37, 15.062], [3.204, 4.859, 16.921], [1.878, 7.262, 17.972], [8.802, 6.392, 16.406]]}, "run_times": ["melt and quench of 2 cells with the learned potential PET-MAD, 64 runs (166 atoms): 2,128 to 5,548 s each on 4 vCPUs (AMD EPYC, Intel Xeon).", "r²SCAN relaxation, 127 runs (166 atoms): 118 to 1,987 s each on 16 vCPUs (AMD EPYC, Intel Xeon).", "HSE06 single point, 4 runs (166 atoms): 522 to 996 s each on 16 vCPUs (AMD EPYC, Intel Xeon)."]}